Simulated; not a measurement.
{"formula": "C32H36Cl2N4O4Ru", "space_group": "P-1", "property": "Bader charges", "method": {"name": "r²SCAN+rVV10, with Bader's analysis of the density", "program": "our DFT code", "known_error": "In our tests on over 100 crystals, our DFT code's and VASP's mean charges of an element differed by 0.01 e in the median, and by about 0.3 e at most, in perchlorates, where our DFT code's match a calculation with all the electrons."}, "notes": ["Sites are numbered by element in the order of the structure's list, and are given only where an element's atoms differ by 0.05 e or more.", "A Bader charge is not an oxidation state: in a salt it's usually smaller, and in an alloy it also counts how the atoms share the space.", "Our own script averages the atoms' charges, and gives any maximum of the density on a bond between two like atoms of a non-metal or metalloid to those atoms."], "caution": "The crystal's structure or ground state is in some doubt; see the notes after the results.", "structure": {"cell": {"a": 8.543, "b": 8.813, "c": 10.109, "alpha": 91.37, "beta": 104.85, "gamma": 93.76}, "sites": [["N", "2i", 0.0527, 0.2068, 0.1093], ["N", "2i", 0.2425, 0.9897, 0.1005], ["H", "2i", 0.0161, 0.7524, 0.458], ["H", "2i", 0.0532, 0.4397, 0.8399], ["H", "2i", 0.0598, 0.8029, 0.6339], ["H", "2i", 0.1416, 0.675, 0.9876], ["H", "2i", 0.1282, 0.6299, 0.5799], ["H", "2i", 0.1547, 0.0215, 0.4389], ["H", "2i", 0.2056, 0.5696, 0.346], ["H", "2i", 0.222, 0.0533, 0.6176], ["H", "2i", 0.2405, 0.9821, 0.858], ["H", "2i", 0.2664, 0.336, 0.6215], ["H", "2i", 0.3676, 0.055, 0.5179], ["H", "2i", 0.3704, 0.3404, 0.3687], ["H", "2i", 0.3501, 0.4265, 0.9264], ["H", "2i", 0.3758, 0.5084, 0.6906], ["H", "2i", 0.4151, 0.0899, 0.2704], ["H", "2i", 0.3901, 0.8253, 0.3032], ["H", "2i", 0.4583, 0.3826, 0.5921], ["H", "2i", 0.4887, 0.3019, 0.1354], ["Ru", "1a", 0, 0, 0], ["C", "2i", 0.019, 0.4625, 0.1775], ["C", "2i", 0.0312, 0.6687, 0.9055], ["C", "2i", 0.1073, 0.7478, 0.556], ["C", "2i", 0.1632, 0.4683, 0.2803], ["C", "2i", 0.197, 0.2149, 0.2069], ["C", "2i", 0.253, 1.002, 0.5289], ["C", "2i", 0.2541, 0.3423, 0.2944], ["C", "2i", 0.2603, 0.8341, 0.5446], ["C", "2i", 0.295, 0.0907, 0.2007], ["C", "2i", 0.3476, 0.8749, 0.0915], ["C", "2i", 0.3803, 0.8385, 0.9656], ["C", "2i", 0.3885, 0.3887, 0.6683], ["C", "2i", 0.4218, 0.7991, 0.2084], ["C", "2i", 0.4348, 0.342, 0.9201], ["C", "2i", 0.4684, 0.3095, 0.7949], ["C", "2i", 0.4887, 0.728, 0.9622], ["O", "2i", 0.3147, 0.9047, 0.8476], ["O", "2i", 0.3828, 0.7696, 0.5444], ["Cl", "2i", 0.0485, 0.1265, 0.8045]], "relaxed_in": "r²SCAN+rVV10", "starting_structure": "a measured one from the Crystallography Open Database"}, "values": {"mean_charges_e": {"N": -1.26, "H": 0.1, "Ru": 1.19, "C": 0.21, "O": -1.22, "Cl": -0.63}, "charges_of_unlike_sites_e": {"H1": 0.06, "H2": 0.1, "H3": 0.06, "H4": 0.1, "H5": 0.04, "H6": 0.06, "H7": 0.09, "H8": 0.07, "H9": 0.62, "H10": 0.02, "H11": 0.05, "H12": 0.11, "H13": 0.04, "H14": 0.03, "H15": 0.12, "H16": 0.07, "H17": 0.03, "H18": 0.05, "C1": -0.03, "C2": 0.52, "C3": -0.07, "C4": -0.02, "C5": 0.47, "C6": -0.09, "C7": -0.03, "C8": 1.03, "C9": 0.63, "C10": 0.36, "C11": 0.57, "C12": -0.01, "C13": -0.03, "C14": -0.02, "C15": 0.01, "C16": -0.02}, "mean_basin_volumes_Å3": {"N": 11.4, "H": 6.2, "Ru": 13.3, "C": 10.0, "O": 16.8, "Cl": 30.6}}, "ground_state": {"method": "r²SCAN+rVV10", "program": "our DFT code", "energy_above_hull_meV_per_atom": 177, "magnetic_order": "none"}, "notes_on_the_results": {"notes": ["The remaining notes are on the crystal's structure and ground state.", "Its volume ends 8% smaller than in the measured structure from which it began. The calculation leaves out thermal and zero-point expansion.", "In our tests on crystals of molecules, so narrow a gap in r²SCAN+rVV10 was typically 25 to 40% narrower than HSE06's."]}, "run_times": {"this_property": ["Our DFT code, r²SCAN+rVV10 single point with Bader charges (79 atoms, 60 k-points): 92 s on 16 vCPUs (Intel Xeon)."]}}